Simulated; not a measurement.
{"film": "amorphous In–Ga–Zn oxide (In:Ga:Zn = 3:1:2)", "defect": "one added H", "method": "Plane-wave PAW DFT in VASP 6.6.1, with the potentials In_d, Ga_d_GW, Zn, O and H, at 450 eV, in a periodic amorphous cell of about 72 metal atoms, made self-consistent at the one k-point (¼, ¼, ¼). Each run begins with a rough one in PBEsol, which in a charged cell gives a BRMIX warning, as it starts from neutral atoms. Every run is a single point at a structure that r²SCAN relaxed in our DFT code, in a cell that a learned potential had quenched. A defect's structure is a minimum from a search about one site. It needn't be the lowest there, nor its charge the stable one. The cell has one defect for about 100 O, and a uniform background cancels any charge. Its O are matched to the perfect film's by the least movement, which also names any vacant site, and a distance from the defect is from the nearest of that site and its H. r²SCAN and LAK are meta-GGAs, and HSE06 is a screened hybrid. A quadrupole coupling, as NMR sees it, is C_Q = eQV_zz/h, where V_zz is the largest principal value in size of the electric field gradient at the nucleus, with the atoms at rest and no spin. η is that tensor's asymmetry, from 0 to 1, and near 1 the sign of C_Q means little. Q is 2.85783 for ²H, −25.58 for ¹⁷O, 772 for ¹¹⁵In, 107 for ⁷¹Ga and 122 for ⁶⁷Zn, in mb (Pyykkö, Mol. Phys. 116, 1328, 2018), the last good to 8%. The cores are frozen, so their polarisation is left out. The atoms described are any H, any hydroxyl's O, the nearest metal to any H on metal and, where electrons are trapped, the nearby metal or pair of metals whose spheres gain most s electrons in r²SCAN. Beside an H, those must also match the metals that hold the electrons in our DFT code. If that leaves no O or no metal, the most changed one is added, which is that within 4 Å whose 1s level the defect moves most, up or down. In, Ga and Zn count as bonded to O within 2.65, 2.35 and 2.5 Å, and to H within 2.45, 2.2 and 2.25, and H to O within 1.3.", "film's_making": "The film is modelled by 7 cubic, periodic and stoichiometric cells of 168 atoms, with no surface and no hydrogen of their own. A learned potential cooled each from a melt, at 10 K/ps from 1,900 to 700 K, at no pressure. 1 more of this film's cells was dropped for beginning to crystallise. r²SCAN relaxed the cells to zero pressure, though a cube keeps a shear stress of about 1 GPa, and aged them: it put a vacancy (neutral, and +2) or a proton at each O, or a hydride beside each metal atom, relaxed, undid that and relaxed again, and kept any form that was over 0.04 eV lower with no O–O or metal–metal bond. A wider search can still find lower ones. A sputtered or ALD film isn't made so, and its structure may differ.", "known_errors": "Against PySCF's r²SCAN with all electrons in 11 small molecules, the gradients at In, Ga and Zn were on average 10 to 12% too small with the usual potentials, and 2 to 4% with semicore ones, which free the next s and p shells. With either they were about 4% too small at O, and 3% too large at H. In four cells of amorphous InGaZnO₄, semicore potentials raised In's by 10%, Ga's by 9% and Zn's by 4%. No value here is corrected for that. In five defects' cells with the usual potentials, a cutoff of 600 eV or four k-points moved an element's in r²SCAN by under 1% on average. No larger cell was tried, and no second code has repeated a film.", "lab_check": "Against seven measured couplings of Zn, Ga and O in crystalline oxides and hydroxides, r²SCAN's median miss was 20%, which misses our bar of 15%, LAK's 20% and HSE06's 18%. r²SCAN's were 20 to 26% too small at three Ga, 43% at the one Zn, and up to 17% too large at three O. With semicore potentials, which we tried afterwards, its median miss was 18%. We found none at In or H, or in a film.", "series": "Quadrupole couplings: added H atoms in amorphous In–Ga–Zn oxide (In:Ga:Zn = 3:1:2)", "cell": {"name": "cell 7, site 103", "atoms_with_no_defect": "In36 Ga12 Zn24 O96", "side_Å": 12.89, "film's_density_g/cm³": 6.19}, "charge": "+1", "hydrogen_is": "a hydroxyl", "atoms_within_4_Å_of_the_defect_or_described_below,_by_their_numbers_in_this_cell,_xyz_in_Å": "H 168: 0.00 0.00 0.00; O 81: -0.21 -0.29 -0.90; O 118: 1.46 1.26 0.82; Zn 50: 1.73 -0.67 -1.15; O 113: -0.34 -0.60 2.38; O 73: 1.69 -1.77 0.49; Ga 46: -1.99 -0.12 1.57; In 15: -0.14 2.53 0.57; O 144: -2.66 -0.98 0.09; O 122: -1.88 1.69 1.31; In 27: -1.42 -2.17 -1.29; In 14: -1.01 0.82 -2.64; Zn 51: 1.00 0.83 2.67; O 107: -0.46 2.64 -1.58; O 132: 2.72 0.92 -1.65; In 24: 0.38 -2.66 1.99; O 103: -0.90 -3.33 0.37; O 165: -1.22 -1.22 -3.11; O 124: 1.91 -1.64 -2.88; In 0: 3.31 1.97 0.15", "nuclei": [{"nucleus": "²H of atom 168", "is": "a hydroxyl's H", "neighbours_(and_how_many_O_each_metal_has)": "nearest O at 0.971 and 2.10 Å; its O has Zn at 2.00 Å (4 O), In at 2.21 Å (5 O), In at 2.27 Å (6 O)", "C_Q_MHz": {"r²SCAN": 0.279, "LAK": 0.279, "HSE06": 0.28}, "η": {"r²SCAN": 0.03, "LAK": 0.03, "HSE06": 0.03}}, {"nucleus": "¹⁷O of atom 81", "is": "a hydroxyl's O", "neighbours_(and_how_many_O_each_metal_has)": "Zn at 2.00 Å (4 O), In at 2.21 Å (5 O), In at 2.27 Å (6 O); H at 0.971 Å", "from_the_defect_Å": 0.97, "in_the_perfect_film": "Zn at 1.94 Å (4 O), In at 2.16 Å (6 O), In at 2.33 Å (6 O), In at 2.34 Å (5 O)", "moved_from_there_Å": 0.36, "in_the_perfect_film_in_r²SCAN": {"C_Q_MHz": -1.8, "η": 0.45}, "C_Q_MHz": {"r²SCAN": -6.58, "LAK": -6.86, "HSE06": -6.62}, "η": {"r²SCAN": 0.08, "LAK": 0.09, "HSE06": 0.08}}, {"nucleus": "¹¹⁵In of atom 14", "is": "the most changed metal within 4 Å", "neighbours": "O at 2.07, 2.09, 2.11, 2.18 and 2.21 Å; nearest metal In at 3.17 Å", "from_the_defect_Å": 2.94, "in_the_perfect_film": "O at 2.08, 2.10, 2.14, 2.16, 2.21 and 2.54 Å; nearest metal In at 3.27 Å", "moved_from_there_Å": 0.2, "in_the_perfect_film_in_r²SCAN": {"C_Q_MHz": -147, "η": 0.68}, "C_Q_MHz": {"r²SCAN": 269, "LAK": 268, "HSE06": 282}, "η": {"r²SCAN": 0.43, "LAK": 0.42, "HSE06": 0.43}}], "other_atoms_within_4_Å": {"columns": "the atom (and its neighbours), its distance from the defect in Å, C_Q in MHz in the perfect film in r²SCAN, the same here in r²SCAN, LAK and HSE06, and η here in r²SCAN", "rows": ["O 118 (In2Zn) 2.10 4.95 3.92 3.76 4.07 0.71", "Zn 50 (4 O) 2.18 17.0 -16.8 -17.2 -17.5 0.74", "O 113 (In2GaZn) 2.48 2.98 3.06 2.94 3.10 0.70", "O 73 (InGaZn) 2.50 5.21 5.12 4.79 5.36 0.61", "Ga 46 (4 O) 2.54 18.8 16.3 16.2 16.8 0.30", "In 15 (5 O) 2.60 -158 -169 168 178 0.99", "O 144 (InGa2) 2.84 5.41 5.30 4.91 5.52 0.34", "O 122 (InGaZn) 2.85 5.05 4.82 4.45 5.01 0.43", "In 27 (6 O) 2.90 -282 -279 -279 -293 0.76", "Zn 51 (4 O) 2.97 12.0 10.2 10.5 10.5 0.28", "O 107 (In4) 3.11 1.61 1.70 1.56 1.82 0.84", "O 132 (In3Zn, was In2Zn) 3.31 -2.25 1.48 1.49 1.46 0.86", "In 24 (6 O) 3.35 -69 -70 -70 -73 0.74", "O 103 (In4) 3.47 2.23 -2.45 -2.30 -2.58 0.59", "O 165 (In3, was In3Zn) 3.56 -3.24 3.92 3.62 4.18 0.58", "O 124 (InZn3) 3.82 2.12 2.54 2.38 2.65 0.77", "In 0 (6 O) 3.86 216 -182 -181 -192 0.80"]}, "run_times": ["r²SCAN ground state, with core levels and field gradients, in VASP, 2 runs (168 to 169 atoms): 625 to 721 s each on 16 vCPUs (AMD EPYC).", "LAK ground state, with core levels and field gradients, in VASP (169 atoms): 563 s on 16 vCPUs (AMD EPYC).", "HSE06 ground state, with core levels and field gradients, in VASP (169 atoms): 2,982 s on 16 vCPUs (AMD EPYC)."]}